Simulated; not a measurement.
{"formula": "Rb2K2ZnP2", "space_group": "R-3m", "property": "relaxed structure and formation energy", "method": {"name": "r²SCAN+rVV10", "program": "dft"}, "notes": ["A learned potential took the relaxation's first steps, and DFT finished it. No distortion of lower symmetry was looked for, except any that an order of spins or orbitals brings, so the crystal may be unstable against one.", "The hull is built from a list of measured and predicted phases of these elements, in the same method. Most of those were relaxed by a learned potential and then loosely by DFT, which in a few left the potential's cell as it was.", "The formation energy is relative to bcc Rb, bcc K, hcp Zn and black P (measured enthalpies usually start from red P or else from white P, which lies higher).", "Our list of phases has no other structure of this formula, so none was compared.", "The gap in r²SCAN+rVV10 is typically 20 to 30% too narrow, by our tests."], "values": {"formation_energy_eV_per_atom": -0.501, "energy_above_hull_meV_per_atom": 1, "cohesive_energy_eV_per_atom": 2.26, "band_gap_eV": 1.12, "gap_is_direct": false, "least_direct_gap_eV": 1.25, "density_g_per_cm3": 2.51, "volume_Å3_per_atom": 35.62, "magnetic_order": "none", "dimensions_of_bonding": 3, "is_polar": false, "nearest_neighbours_Å": {"Zn–P": 2.19, "K–P": 3.39, "Rb–P": 3.41}, "neighbours": {"Rb": "4 P (1 at 3.41 and 3 at 3.48 Å) [RbP₄ tetrahedron]", "K": "3 P at 3.39 Å [KP₃, with angles of 113°]", "Zn": "2 P at 2.19 Å (180° apart)", "P": "1 Zn at 2.19 Å, 3 K at 3.39 Å and 4 Rb (1 at 3.41 and 3 at 3.48 Å) [PZnK₃Rb₄ cube]"}, "shortest_distances_of_other_pairs_Å": {"K–Zn": 3.51, "Rb–K": 3.88, "Rb–Rb": 3.95}, "lowest_mixture_of_other_formulas": [{"formula": "K4ZnP2", "space_group": "R-3m", "share_of_atoms": 0.5, "formation_energy_eV_per_atom": -0.515, "structure_is_from": "the Materials Project"}, {"formula": "Rb4ZnP2", "space_group": "R-3m", "share_of_atoms": 0.5, "formation_energy_eV_per_atom": -0.491, "structure_is_by_analogy": true}], "energy_above_that_mixture_meV_per_atom": 1}, "structure": {"cell": {"a": 5.662, "c": 26.936}, "sites": [["Rb", "6c", 0, 0, 0.2078], ["K", "6c", 0, 0, 0.3811], ["Zn", "3a", 0, 0, 0], ["P", "6c", 0, 0, 0.0813]], "relaxed_in": "r²SCAN+rVV10", "before_relaxation": {"source": "a calculated one, made by putting other elements into a structure from the Materials Project or the Crystallography Open Database and relaxing it with the learned potential PET-OMat", "space_group": "R-3m", "cell": {"a": 5.764, "c": 27.288}, "sites": [["Rb", "6c", 0, 0, 0.2087], ["K", "6c", 0, 0, 0.3825], ["Zn", "3a", 0, 0, 0], ["P", "6c", 0, 0, 0.0815]]}}, "notes_on_the_results": {"notes": ["The relaxed crystal is itself among the listed phases, one from OQMD.", "No moments survive from a start with parallel spins.", "The band gap is indirect, from the zone-boundary point k = (0.5, 0, 0.5) to Γ. The least direct gap lies at Γ. Here k is in the reciprocal axes of the conventional cell."], "on_the_method": {"known_error": "On compounds with a large volume per atom in our tests, it missed measured formation enthalpies by 0.06 eV per atom and volumes by 1.7% on average. Its competing phases and elements may have used any of our builds. Put on one zero, their energies agreed within 0.13 meV per atom in nine of ten, but about one magnetic run in fifty ended in another state."}}, "run_times": {"relaxation_and_ground_state": ["The learned potential PET-MAD, first guess at the structure, which DFT may not use (7 atoms): 9 s on 4 vCPUs (Intel Xeon).", "r²SCAN+rVV10 single point (7 atoms, 32 k-points, spin-polarised): 7 s on 4 vCPUs (AMD EPYC).", "r²SCAN+rVV10 relaxation (7 atoms, 32 k-points, 6 steps): 11 s on 4 vCPUs (AMD EPYC).", "r²SCAN+rVV10 relaxation (7 atoms, 196 k-points, 2 steps): 5 s on 16 vCPUs (AMD EPYC).", "r²SCAN+rVV10 single point with band energies, 2 runs (7 atoms, 32 k-points): 7 s (bands at 21 k-points) and 8 s (bands at 47 k-points) on 4 vCPUs (AMD EPYC).", "Together these used 4.1 vCPU-minutes."]}}